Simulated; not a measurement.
{"formula": "NbOF3", "space_group": "P2_12_12_1", "property": "Raman spectrum", "method": {"name": "harmonic modes at Γ, from force constants, Born charges and Raman tensors by perturbation theory in r²SCAN, with Placzek's formula for a powder's areas at 532 nm and 300 K, off resonance", "program": "The DFT code, with our own scripts for the modes, their symmetries and their areas", "known_error": "In our tests on 40 insulators, half of 110 measured Raman lines were met within 1.4%, and nine in ten within 7%; the line of largest area was the one that is measured strongest in 8 of 10 crystals (whose spectra we took from memory), and no efficiency was set against a measured one."}, "notes": ["Strongest means of largest area. Widths aren't calculated, and a narrow line may stand taller.", "Only a few kinds of bond are examined in naming a mode's motion, so it may also stretch others.", "Stability away from Γ wasn't calculated.", "The remaining notes are on the crystal's structure and ground state.", "In a wide-gap oxide of Ti, V, Nb, Ta, Mo or W, the gap in r²SCAN is typically 0 to 15% below the measured edge of absorption, by our tests."], "values": {"lines_allowed_by_symmetry": 57, "strongest_line_cm-1": 722, "strongest_line_percent_of_area": 36, "strongest_line_efficiency_1e-9_per_cm_per_sr": 580, "total_efficiency_1e-9_per_cm_per_sr": 1600, "lines": [{"frequency_cm-1": 54, "symmetry": "A", "area_percent_of_strongest": 3, "kinetic_energy_and_motion": "F 46%, Nb 45%"}, {"frequency_cm-1": 75, "symmetry": "A", "area_percent_of_strongest": 3, "kinetic_energy_and_motion": "F 56%, Nb 33%"}, {"frequency_cm-1": 100, "symmetry": "B1", "area_percent_of_strongest": "<1", "kinetic_energy_and_motion": "F 71%, Nb 17%"}, {"frequency_cm-1": 106, "symmetry": "A", "area_percent_of_strongest": "<1", "kinetic_energy_and_motion": "F 75%"}, {"frequency_cm-1": 112, "symmetry": "B2", "area_percent_of_strongest": "<1", "kinetic_energy_and_motion": "F 90%"}, {"frequency_cm-1": 113, "symmetry": "B1", "area_percent_of_strongest": "<1", "kinetic_energy_and_motion": "F 47%, Nb 45%"}, {"frequency_cm-1": 114, "symmetry": "B3", "area_percent_of_strongest": "<1", "kinetic_energy_and_motion": "F 83%"}, {"frequency_cm-1": 122, "symmetry": "B3", "area_percent_of_strongest": "<1", "kinetic_energy_and_motion": "F 59%, Nb 32%"}, {"frequency_cm-1": 128, "symmetry": "B2", "area_percent_of_strongest": "<1", "kinetic_energy_and_motion": "F 51%, Nb 48%"}, {"frequency_cm-1": 130, "symmetry": "B2", "area_percent_of_strongest": "<1", "kinetic_energy_and_motion": "F 46%, O 33%, Nb 21%"}, {"frequency_cm-1": 133, "symmetry": "B1", "area_percent_of_strongest": "<1", "kinetic_energy_and_motion": "F 86%"}, {"frequency_cm-1": 137, "symmetry": "A", "area_percent_of_strongest": 24, "kinetic_energy_and_motion": "F 62%, Nb 28%"}, {"frequency_cm-1": 140, "symmetry": "B3", "area_percent_of_strongest": "<1", "kinetic_energy_and_motion": "F 76%"}, {"frequency_cm-1": 152, "symmetry": "A", "area_percent_of_strongest": "<1", "kinetic_energy_and_motion": "F 69%, Nb 21%"}, {"frequency_cm-1": 175, "symmetry": "B2", "area_percent_of_strongest": 1, "kinetic_energy_and_motion": "F 82%"}, {"frequency_cm-1": 181, "symmetry": "B1", "area_percent_of_strongest": "<1", "kinetic_energy_and_motion": "F 87%"}, {"frequency_cm-1": 184, "symmetry": "B3", "area_percent_of_strongest": "<1", "kinetic_energy_and_motion": "F 78%, Nb 20%"}, {"frequency_cm-1": 194, "symmetry": "A", "area_percent_of_strongest": "<1", "kinetic_energy_and_motion": "F 78%"}, {"frequency_cm-1": 195, "symmetry": "B2", "area_percent_of_strongest": "<1", "kinetic_energy_and_motion": "F 74%"}, {"frequency_cm-1": 202, "symmetry": "B3", "area_percent_of_strongest": "<1", "kinetic_energy_and_motion": "F 82%"}, {"frequency_cm-1": 220, "symmetry": "A", "area_percent_of_strongest": 7, "kinetic_energy_and_motion": "F 86%"}, {"frequency_cm-1": 234, "symmetry": "A", "area_percent_of_strongest": 3, "kinetic_energy_and_motion": "Nb 53%, F 35%"}, {"frequency_cm-1": 236, "symmetry": "B1", "area_percent_of_strongest": 2, "kinetic_energy_and_motion": "F 92%"}, {"frequency_cm-1": 237, "symmetry": "B2", "area_percent_of_strongest": 1, "kinetic_energy_and_motion": "F 63%, O 20%, Nb 18%"}, {"frequency_cm-1": 238, "symmetry": "B3", "area_percent_of_strongest": "<1", "kinetic_energy_and_motion": "F 94%"}, {"frequency_cm-1": 245, "symmetry": "A", "area_percent_of_strongest": 1, "kinetic_energy_and_motion": "F 70%, O 21%"}, {"frequency_cm-1": 246, "symmetry": "B2", "area_percent_of_strongest": "<1", "kinetic_energy_and_motion": "F 46%, Nb 27%, O 27%"}, {"frequency_cm-1": 263, "symmetry": "B1", "area_percent_of_strongest": "<1", "kinetic_energy_and_motion": "F 59%, Nb 23%, O 18%"}, {"frequency_cm-1": 271, "symmetry": "B3", "area_percent_of_strongest": "<1", "kinetic_energy_and_motion": "F 87%"}, {"frequency_cm-1": 275, "symmetry": "B1", "area_percent_of_strongest": "<1", "kinetic_energy_and_motion": "F 86%"}, {"frequency_cm-1": 277, "symmetry": "B2", "area_percent_of_strongest": "<1", "kinetic_energy_and_motion": "O 46%, Nb 35%, F 19%"}, {"frequency_cm-1": 277, "symmetry": "A", "area_percent_of_strongest": 30, "kinetic_energy_and_motion": "O 50%, Nb 31%, F 19%"}, {"frequency_cm-1": 293, "symmetry": "B3", "area_percent_of_strongest": 2, "kinetic_energy_and_motion": "Nb 49%, F 31%, O 20%"}, {"frequency_cm-1": 295, "symmetry": "B2", "area_percent_of_strongest": "<1", "kinetic_energy_and_motion": "F 90%"}, {"frequency_cm-1": 296, "symmetry": "B1", "area_percent_of_strongest": "<1", "kinetic_energy_and_motion": "Nb 47%, F 28%, O 25%"}, {"frequency_cm-1": 320, "symmetry": "B2", "area_percent_of_strongest": "<1", "kinetic_energy_and_motion": "O 49%, F 49%"}, {"frequency_cm-1": 320, "symmetry": "A", "area_percent_of_strongest": 2, "kinetic_energy_and_motion": "O 51%, F 47%"}, {"frequency_cm-1": 335, "symmetry": "B3", "area_percent_of_strongest": "<1", "kinetic_energy_and_motion": "O 68%, F 23%"}, {"frequency_cm-1": 340, "symmetry": "B1", "area_percent_of_strongest": "<1", "kinetic_energy_and_motion": "O 54%, F 42%"}, {"frequency_cm-1": 350, "symmetry": "B3", "area_percent_of_strongest": "<1", "kinetic_energy_and_motion": "O 69%, F 16%"}, {"frequency_cm-1": 380, "symmetry": "B1", "area_percent_of_strongest": "<1", "kinetic_energy_and_motion": "O 59%, Nb 27%"}, {"frequency_cm-1": 459, "symmetry": "A", "area_percent_of_strongest": 10, "kinetic_energy_and_motion": "F 84%; stretches Nb–F"}, {"frequency_cm-1": 462, "symmetry": "B1", "area_percent_of_strongest": "<1", "kinetic_energy_and_motion": "F 82%; stretches Nb–F"}, {"frequency_cm-1": 475, "symmetry": "B3", "area_percent_of_strongest": "<1", "kinetic_energy_and_motion": "F 72%, Nb 23%; stretches Nb–F"}, {"frequency_cm-1": 521, "symmetry": "B2", "area_percent_of_strongest": "<1", "kinetic_energy_and_motion": "F 89%; stretches Nb–F"}, {"frequency_cm-1": 629, "symmetry": "B1", "area_percent_of_strongest": 1, "kinetic_energy_and_motion": "F 82%, Nb 15%; stretches Nb–F"}, {"frequency_cm-1": 636, "symmetry": "B3", "area_percent_of_strongest": 2, "kinetic_energy_and_motion": "F 84%; stretches Nb–F"}, {"frequency_cm-1": 644, "symmetry": "A", "area_percent_of_strongest": 32, "kinetic_energy_and_motion": "F 75%, Nb 16%; stretches Nb–F"}, {"frequency_cm-1": 649, "symmetry": "B1", "area_percent_of_strongest": "<1", "kinetic_energy_and_motion": "F 81%, Nb 18%; stretches Nb–F"}, {"frequency_cm-1": 668, "symmetry": "B2", "area_percent_of_strongest": "<1", "kinetic_energy_and_motion": "F 60%, O 20%, Nb 20%; stretches Nb–F"}, {"frequency_cm-1": 687, "symmetry": "A", "area_percent_of_strongest": 42, "kinetic_energy_and_motion": "F 86%; stretches Nb–F"}, {"frequency_cm-1": 689, "symmetry": "B3", "area_percent_of_strongest": "<1", "kinetic_energy_and_motion": "F 77%, Nb 22%; stretches Nb–F"}, {"frequency_cm-1": 692, "symmetry": "B2", "area_percent_of_strongest": "<1", "kinetic_energy_and_motion": "F 73%, O 20%; stretches Nb–F"}, {"frequency_cm-1": 722, "symmetry": "A", "area_percent_of_strongest": 100, "kinetic_energy_and_motion": "O 74%, Nb 16%; stretches Nb–O"}, {"frequency_cm-1": 743, "symmetry": "B2", "area_percent_of_strongest": "<1", "kinetic_energy_and_motion": "O 45%, F 34%, Nb 22%; stretches Nb–O"}, {"frequency_cm-1": 939, "symmetry": "B1", "area_percent_of_strongest": "<1", "kinetic_energy_and_motion": "O 86%; stretches Nb–O"}, {"frequency_cm-1": 985, "symmetry": "B3", "area_percent_of_strongest": 2, "kinetic_energy_and_motion": "O 88%; stretches Nb–O"}], "optical_modes_by_where_symmetry_allows_them": {"Raman": "15A", "Raman and infrared": "14B1 + 14B2 + 14B3"}, "mean_electronic_permittivity": 3.09}, "structure": {"cell": {"a": 4.983, "b": 5.74, "c": 9.299}, "sites": [["Nb", "4a", 0.1484, 0.0887, 0.1433], ["O", "4a", 0.0149, 0.38, 0.2425], ["F", "4a", 0.027, 0.8749, 0.7385], ["F", "4a", 0.1473, 0.6592, 0.4954], ["F", "4a", 0.2119, 0.1161, 0.5071]], "relaxed_in": "r²SCAN", "starting_structure": "a calculated one from the Materials Project"}, "ground_state": {"method": "r²SCAN", "program": "dft", "energy_above_hull_meV_per_atom": 0, "magnetic_order": "none"}, "notes_on_the_results": {"notes": ["In the vibration at 722 cm⁻¹, with the largest move of an atom taken as 0.1 Å, the first-order changes of length include −0.09 to +0.12 Å for Nb–O (1.80 to 2.02 Å long, and changing most at 1.80) and −0.04 to +0.01 Å for Nb–F (1.86 to 2.00 Å long, and changing most at 1.86).", "For the three strongest lines, the sites with at least 15% of the kinetic energy are: O (74%) and Nb (16%) in the A line at 722 cm⁻¹; F1 (50%) and F3 (35%) in the A line at 687 cm⁻¹; F3 (42%), F1 (33%) and Nb (16%) in the A line at 644 cm⁻¹. An element's sites are numbered in the structure's order.", "Polar modes are given at their transverse frequencies, with only the Raman area that is scattered within about 15 cm⁻¹ of those. Their longitudinal and oblique waves scatter at other frequencies, up to 1008 cm⁻¹, and are left out of the lines, the total and the shares."]}, "run_times": {"this_property": ["r²SCAN DFPT Γ-point phonons, permittivity and Born charges with their ground state (20 atoms, 36 k-points, further k-points of its own for the field's response): 51 s on 16 vCPUs (AMD EPYC).", "r²SCAN DFPT Raman tensors and χ⁽²⁾ with their ground state (20 atoms, 24 k-points, 60-point k-mesh for the density and further k-points of its own for the field's response): 1.9 min on 16 vCPUs (AMD EPYC).", "Together these used 43 vCPU-minutes."]}}